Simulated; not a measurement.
{"step": "AlH(N(CH3)3)* → Al(N(CH3)3)* + H*", "face": "γ-TiAl(110)", "about": "Part of a network of reactions for the thermal atomic layer deposition of TiAl on itself. The slab was cut from the crystal at rev-vdW-DF2's lattice (a = 2.808, c = 4.064 Å), and is 8.4 Å thick, with its lowest 57% of atoms held and Al outermost. Its indices are those of the usual four-atom cell, whose a is √2 times that one. In rev-vdW-DF2 it had the lowest surface energy, by only 1 to 3%, of 8 endings of 5 low-index faces that aren't polar, each in its smallest cell, at chemical potentials midway between those of the film's equilibria with its two neighbouring solids. In rev-vdW-DF2's tests of this slab with Cl, CO and an adatom, a finer k-mesh than the energies' moved an energy of adsorption by up to 0.02 eV (1.3%), a wider cell (where the site was the same) by 0.02 eV (1.4%), and more held layers by 0.09 eV (6.0%), where the percentages are of those energies' mean size. The film is taken to be this form of the crystal, though it may grow in another, or be amorphous. The clean slab has no moment in rev-vdW-DF2, but r²SCAN+rVV10 has a magnetic state that is 5 meV an atom lower, which isn't used.", "method": "Plane-wave PAW DFT in our DFT code. rev-vdW-DF2 made the structures and vibrations, from starts that learned potentials proposed, and r²SCAN+rVV10, optB88-vdW and RPBE are single points on those structures. optB88-vdW is close kin to rev-vdW-DF2, so their agreement shows little, and RPBE has no dispersion, so it binds large fragments too weakly. A star marks what is adsorbed. Each fragment is alone in its cell on a clean face, where a film that grows is crowded and rough. Energies are electronic, with no zero-point energy unless they say so. The slab is Al48Ti36, with its lowest 48 atoms held, in a cell of 1.37 nm² by 27.5 Å, with a dipole correction. Its k-mesh is 2×2 shifted for structures and 3×3 for energies, which are extrapolated from a Gaussian smearing of 0.2 eV. Each energy had a search for lower electronic states. rev-vdW-DF2's also tested for a magnet, and the other methods have spin only where it found one. Wavenumbers are with the slab held still, so by the reduced mass the stretch of a bond to one of its atoms is too low, by up to about half where that atom is much the lighter. Reactants and products are each at their lowest found, and apart, from runs that aren't among those timed here. Atoms count as bonded within 1.22 times the sum of their covalent radii plus 0.1 Å, and hollows of different stacking aren't told apart.", "search": "The learned potential PET-MAD began 18 scans and 40 guesses with the bonds half made, and refined the lowest, which it also tried at 24 other places. Another learned potential climbed from 32 copies of the lowest tops. DFT tried 2 of the lowest paths, and a lower one may exist. Moves between sites and conformers are taken to be faster than the step. One calculator jumped between all these structures, which is the likely cause of any warning on its trajectory's energy.", "known_errors": ["Against 15 barriers of small molecules on Ru, Rh, Ir and NiAl, derived from measurements (three are those of functionals that match molecular beams, one of them RPBE), the mean absolute error was 0.41 eV (46% of the mean size) in rev-vdW-DF2, 0.50 (55%) in r²SCAN+rVV10, 0.35 (39%) in optB88-vdW and 0.16 (18%) in RPBE. On average rev-vdW-DF2 put the 7 from the gas 0.56 eV (77%) too low, the 5 splittings on the surface 0.29 eV (31%) too low and the 3 recombinations 0.28 eV (22%) too high. In rev-vdW-DF2, 29 differences between them of over 0.2 eV (0.87 on average) were 58% off, and 86% had the right sign. So rev-vdW-DF2 missed our pass mark (0.2 eV and 25%, with differences under 50% off and 85% right in sign). RPBE met it. Trends between faces are barely tested. No measured case had a halogen, a precursor or a large ligand, or was on Mo or a silicide.", "In all 26 whole reactions that were checked against tabulated enthalpies (of metal halides, carbonyls and RuO₄), all four methods put the way from the gaseous precursor to the film too far uphill, by a mean 1.6 to 1.9 eV a molecule (47% to 57% of the mean size). Their spread doesn't show this error, and how it's shared among the steps is unknown.", "A random 162 steps were searched again on PET-MAD alone, about three times as hard and from another seed. In rev-vdW-DF2 its top was over 0.1 eV lower (about 14% of a typical barrier) in 24, and that much higher in 11. Only 10 of the lower ones were converged saddles that lead to the products, and those were at most 0.5 eV lower.", "As a test of the program alone, VASP made r²SCAN+rVV10 single points on the same structures for 1099 steps of smaller fragments without spin. Its barriers differed from our DFT code's by a mean 0.004 eV (0.6% of their mean size), and by at most 0.03."], "outcome": "The top is a saddle that was converged on DFT's forces, with a negative curvature along its mode. DFT relaxations from its two sides gave the structures before and after it. Those could stop at 0.05 eV/Å, so either may be a shelf and no true minimum.", "top_above_the_reactants_eV": {"rev-vdW-DF2": 0.2, "r²SCAN+rVV10": 0.25, "optB88-vdW": 0.24, "RPBE": 0.32, "range": "0.12 eV, 48% of their mean size (0.05 eV without RPBE)"}, "reaction_energy_eV": {"rev-vdW-DF2": -0.35, "r²SCAN+rVV10": -0.37, "optB88-vdW": -0.31, "RPBE": -0.26, "range": "0.11 eV, 34% of their mean size (0.06 eV without RPBE)", "signs": "agree"}, "rates": {"about": "By transition-state theory, at kT/h over the highest in free energy of the top and the two sides, with no tunnelling, diffusion or count of equivalent paths. Where two fragments meet, a constant is per site, and is to be multiplied by both coverages. The adsorbate's atoms vibrate harmonically on a rigid slab, with imaginary modes and those under 50 cm⁻¹ raised to that, which understates the entropy of what is loosely bound.", "°C": [200, 300, 400], "forward": {"rev-vdW-DF2_zero_point_change_to_the_top_eV": -0.07, "rev-vdW-DF2_prefactor_over_the_top_at_300_°C_per_s": "1.3e+13", "log10_rate_constant_per_s": {"rev-vdW-DF2": [11.7, 12.0, 12.2], "r²SCAN+rVV10": [11.2, 11.6, 11.8], "optB88-vdW": [11.2, 11.6, 11.9], "RPBE": [10.4, 10.9, 11.3], "range": [1.3, 1.1, 0.9], "range_without_RPBE": [0.5, 0.4, 0.4]}}, "backward": {"rev-vdW-DF2_zero_point_change_to_the_top_eV": -0.07, "rev-vdW-DF2_prefactor_over_the_top_at_300_°C_per_s": "7.2e+12", "log10_rate_constant_per_s": {"rev-vdW-DF2": [7.6, 8.6, 9.3], "r²SCAN+rVV10": [6.9, 8.0, 8.8], "optB88-vdW": [7.6, 8.6, 9.3], "RPBE": [7.3, 8.3, 9.0], "range": [0.7, 0.6, 0.5], "range_without_RPBE": [0.7, 0.6, 0.5]}}}, "in_rev-vdW-DF2": {"apart": {"AlH(N(CH3)3)*": "Al to 4 Al and 1 Ti; H to 1 Al", "Al(N(CH3)3)*": "Al to 4 Al and 2 Ti", "H*": "H to 1 Al and 2 Ti"}, "along_the_path": {"before": {"eV_against_the_top_on_the_structures_mesh": -0.03, "parting_Al1–H15_Å": 1.79, "bonded": "Al to 2 Al and 2 Ti; H to 1 Ti"}, "top": {"eV_against_the_top_on_the_structures_mesh": 0.0, "parting_Al1–H15_Å": 2.02, "bonded": "Al to 2 Al and 2 Ti; H to 1 Ti"}, "after": {"eV_against_the_top_on_the_structures_mesh": -0.51, "parting_Al1–H15_Å": 3.65, "bonded": "Al to 4 Al and 2 Ti; H to 1 Al and 2 Ti"}}, "at_the_top": {"bonds_to_the_slab_Å": {"Al1–Al(s)": [2.56, 2.56], "Al1–Ti(s)": [2.61, 2.74], "H15–Ti(s)": [1.89]}, "own_bonds_Å": {"Al1–N6": 2.06, "C2–N6": 1.49, "N6–C7": 1.49, "N6–C11": 1.49, "Al1–H15": 2.02}, "bader_charge_e": -0.81, "bader_charges_e": {"Al1": 0.01, "C2": 0.27, "N6": -1.15, "C7": 0.27, "C11": 0.28}, "work_function_eV": {"clean": 4.29, "with_it": 2.88}, "d_band_centre_of_the_bonded_atoms_when_clean_eV": 1.13, "largest_move_of_a_slab_atom_Å": 0.33, "wavenumbers_cm-1": "405i 41 55 59 121 139 183 231 243 285 295 299 365 410 411 462 507 795 973 975 1034 1080 1080 1213 1221 1223 1227 1390 1390 1421 1424 1429 1430 1448 1449 1458 2923 2925 2929 3006 3007 3010 3034 3036 3037", "structure_Å": "Al1 0.00 0.00 1.03; C2 -0.78 -1.54 3.39; H3 -0.79 -1.70 4.48; H4 -0.34 -2.42 2.90; H5 -1.81 -1.41 3.02; N6 0.02 -0.33 3.07; C7 -0.59 0.86 3.72; H8 -0.01 1.76 3.45; H9 -0.59 0.73 4.81; H10 -1.62 0.98 3.36; C11 1.41 -0.51 3.57; H12 1.39 -0.66 4.66; H13 2.00 0.38 3.33; H14 1.86 -1.38 3.08; H15 0.30 -1.92 0.48; Ti(s) 0.00 -1.25 -1.26; Ti(s) -0.02 1.55 -1.23; Al(s) 2.33 0.25 0.01; Al(s) -2.34 0.19 0.01"}}, "run_times": ["a search for a fragment's poses with the learned potential PET-MAD (99 atoms): 731 s on 16 vCPUs (AMD EPYC).", "a search for a step's saddles with the learned potential PET-MAD (99 atoms): 2,151 s on 16 vCPUs (Intel Xeon).", "rev-vdW-DF2 search for a saddle and its ends in our DFT code, with the learned potential PET-MAD choosing the steps (99 atoms): 2,555 s on 16 vCPUs (Intel Xeon).", "rev-vdW-DF2 relaxation of a slab in our DFT code (84 atoms): 24 s on 16 vCPUs (AMD EPYC).", "rev-vdW-DF2 single point on a slab in our DFT code, with a search for lower electronic states, 3 runs (84 to 99 atoms): 22 to 539 s each on 16 vCPUs (AMD EPYC, Intel Xeon).", "r²SCAN+rVV10 single point on a slab in our DFT code, with a search for lower electronic states, 2 runs (84 to 99 atoms): 122 to 136 s each on 16 vCPUs (AMD EPYC).", "optB88-vdW single point on a slab in our DFT code, with a search for lower electronic states, 2 runs (84 to 99 atoms): 37 to 181 s each on 16 vCPUs (AMD EPYC, Intel Xeon).", "RPBE single point on a slab in our DFT code, with a search for lower electronic states, 2 runs (84 to 99 atoms): 27 to 205 s each on 16 vCPUs (AMD EPYC, Intel Xeon).", "searches for saddles and their ends with a learned potential, and not DFT (99 atoms): 17 s on one shared H100.", "rev-vdW-DF2 force constants of an adsorbate by finite differences in our DFT code, 3 runs (99 atoms): 471 to 996 s each on 16 vCPUs (AMD EPYC, Intel Xeon)."]}